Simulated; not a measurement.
{"formula": "Zr3Ga4", "space_group": "Cmcm", "property": "orbital make-up of the electronic states", "method": {"name": "r²SCAN, with Löwdin's projections of the states", "program": "our DFT code", "known_error": "In our tests on 61 crystals, our DFT code and VASP agreed within 0.05 eV on a centre and 1 point on a share nine times in ten, but another choice of orbitals often changes a share by 10 to 60% of itself, and typically moves a centre by 0.1 eV, or by 0.3 for an early metal's d and 0.7 for a metal's p."}, "notes": ["Our DFT code projects the states on free atoms' orbitals, made orthogonal by Löwdin's method, and our own script averages over energy, so counts and shares are approximate.", "A shell's centre is the mean energy of the middle 80% of its filled states, over all its element's atoms, and its marks are the means around their 10% and 90% points. Its count includes its share of the bonds, so a formally empty shell has one too.", "Energies are from the Fermi level, and states are counted down to −17 eV. A shell may have gaps between its marks, so its centre is a mean and needn't be a level. Weight in a distant band can pull a mark far out, and the centre too.", "Densities of states are of both spins, and are converged to about 5%, except beside narrow peaks and in dips. Those at the Fermi level are averaged over about 0.1 eV, so beside a steep edge they take in its tail.", "The rest of the states lies in shells that aren't named, such as most elements' outer s, or in no orbital, as between the atoms. Most metals' empty p shells aren't projected on, so their neighbours' counts and shares take in part of that weight."], "structure": {"cell": {"a": 3.873, "b": 10.115, "c": 13.193}, "sites": [["Zr", "4c", 0, 0.0119, 0.25], ["Zr", "8f", 0, 0.3009, 0.1], ["Ga", "4a", 0, 0, 0], ["Ga", "4c", 0, 0.7415, 0.25], ["Ga", "8f", 0, 0.4099, 0.6041]], "relaxed_in": "r²SCAN", "starting_structure": "a calculated one from the Alexandria database"}, "values": {"filled_shells": {"Zr 4d": {"electrons_per_atom": 3.0, "centre_eV": -1.58, "lower_mark_eV": -5.4, "upper_mark_eV": -0.3}, "Ga 4s": {"electrons_per_atom": 1.0, "centre_eV": -6.92, "lower_mark_eV": -9.6, "upper_mark_eV": -2.9}, "Ga 4p": {"electrons_per_atom": 2.3, "centre_eV": -2.93, "lower_mark_eV": -7.5, "upper_mark_eV": -0.8}}, "states_at_the_fermi_level_per_eV_per_atom": 0.49, "mean_states_per_eV_per_atom_in_ranges_from_the_fermi_level": {"−1.5 to 0 eV": 0.78, "−0.3 to 0 eV": 0.56, "0 to 0.3 eV": 0.49, "0 to 1.5 eV": 0.37}, "shares_at_the_fermi_level_percent": {"Zr 4d": 76, "Ga 4p": 19, "Ga 4s": 2, "the rest": 3}, "states_at_the_fermi_level_per_eV_per_atom_of_its_element": {"Zr 4d": 0.86, "Ga 4s": 0.016, "Ga 4p": 0.16}}, "ground_state": {"method": "r²SCAN", "program": "our DFT code", "energy_above_hull_meV_per_atom": 45, "magnetic_order": "none"}, "notes_on_the_results": {"notes": ["Within 1.5 eV of the Fermi level the density of states, per eV and atom and averaged over about 0.1 eV, is highest (1.06) at −1.00 eV. It stays above half of that from −1.98 to −0.12 eV, which reaches beyond those 1.5 eV. Within 1.5 eV of the Fermi level it is lowest (0.17) at +0.85 eV."]}, "run_times": {"this_property": ["Our DFT code, r²SCAN single point with density of states (14 atoms, 300 k-points, 1,620-point k-mesh for the density of states): 43 s on 16 vCPUs (AMD EPYC)."]}}